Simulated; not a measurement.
{"formula": "RaNpO3", "space_group": "Imma", "property": "refractive index and optical absorption", "method": {"name": "r²SCAN by independent particles, moved to HSE06's gap, without excitons, local fields, phonons or spin–orbit coupling", "program": "dft", "known_error": "We have no test on magnets, and in our tests on 54 other crystals with direct gaps over 1.2 eV, it missed the refractive index measured below the gap by 3% on average."}, "notes": ["Spin–orbit coupling, which is left out, splits a partly filled f shell, and may change the gap and this spectrum markedly.", "The onsets share the error of HSE06's gap. We have no test on such magnets, and in our tests on four magnetic dioxides of actinides HSE06 missed the measured gap by 0.3 eV on average.", "The remaining notes are on the crystal's structure and ground state.", "Nearly all the compounds of Ra from which the hull is built are copies of like elements' compounds, so a missing competing phase is likelier than usual.", "A partly filled 5f shell has several states in r²SCAN, and a calculation can end in one that is up to 0.1 eV per atom above the lowest, with another gap and another ranking of the magnetic orders.", "The ground state's moments on neptunium are the spins alone, without the orbital moments that spin–orbit coupling brings. The real moments on neptunium, and their order, may be quite different, or they may vanish.", "r²SCAN puts the filled 5f levels of neptunium too high and the empty ones too low, so the real gap may be much wider than r²SCAN's, as it was by 1.5 to 2 eV in our tests of three dioxides.", "With spin–orbit coupling a gap in r²SCAN is usually too narrow, so it needn't be nearer the real one than the gap without.", "r²SCAN can choose the wrong magnetic order, or give one to a crystal that really has none."], "caution": "Some of these results are doubtful; see the notes after them.", "structure": {"cell": {"a": 6.286, "b": 8.87, "c": 6.327}, "sites": [["Ra", "4e", 0, 0.25, 0.4964], ["Np", "4a", 0, 0, 0], ["O", "4e", 0, 0.25, 0.9432], ["O", "8g", 0.25, 0.0304, 0.25]], "relaxed_in": "r²SCAN", "starting_structure": "a guess, made by putting other elements into another crystal's structure, with its cell estimated from like compounds, by learned potentials and a fit to DFT's volumes"}, "values": {"refractive_index_at_long_wavelengths": 2.02, "electronic_permittivity": 4.08, "refractive_index_at_589_nm": 2.06, "refractive_index_at_589_nm_by_polarisation": {"along a": 2.06, "along b": 2.06, "along c": 2.07}, "birefringence_at_long_wavelengths": 0.012, "birefringence_at_589_nm": 0.013, "abbe_number": 34, "onset_of_direct_absorption_at_1_per_μm_eV": 3.85, "onset_above_band_gap_eV": 0.21, "onset_of_direct_absorption_at_10_per_μm_eV": 4.91, "direct_absorption_at_589_nm_per_μm": 0, "efficiency_of_an_ideal_solar_cell_0.5_μm_thick_by_direct_absorption_percent": 0.2}, "ground_state": {"method": "r²SCAN", "program": "dft", "energy_above_hull_meV_per_atom": 0, "magnetic_order": "antiferromagnetic"}, "notes_on_the_results": {"notes": ["Every transition is moved up by 2.01 eV, which makes the least direct gap 3.76 eV, as in HSE06. The band gap in HSE06 is 3.64 eV, and without phonons nothing is absorbed between the two.", "The transition across r²SCAN's least direct gap, at Γ, is forbidden or nearly so: its Kane energy 2|p|²/m is under 0.01 eV. The first transition at that point whose mean Kane energy is 1 eV or more lies 1.67 eV higher.", "The polarisations' onsets lie close together: their spread, from where one reaches 1 per μm to where all do, is 0.01 eV.", "Up to 11 eV, the mean ε₂, smoothed by 0.1 eV, has 5 peaks, of which the lowest in energy and the most prominent are 0.58 at 4.1 eV, 2.1 at 5.4 eV, 3.0 at 6.7 eV and 6.6 at 10.0 eV.", "The shift exceeds the gap that it corrects, so the strength of the absorption near the edge is uncertain. Where that absorption is strong, the index is uncertain too, even at long wavelengths. In a magnet one shift for all transitions is crude, and those within an ion's own shell, which colour many such crystals, are missing. With Np, spin–orbit coupling could lower the edge by anything from almost nothing to about 1.2 eV, and no value from this spectrum is corrected for that. If p, d or f levels of Np form a band edge, spin–orbit coupling mixes them, which can brighten a weak or forbidden transition, though not one that parity forbids. r²SCAN misplaces the f levels of Np, so the transitions from or to them are unreliable.", "The remaining notes are on the crystal's structure and ground state.", "The crystal's relaxation began in space group Pnma with 20 atoms in the primitive cell, and ended within 0.03 Å of the higher symmetry of space group Imma."]}, "run_times": {"this_property": ["HSE06 single point with band energies, 2 runs (10 atoms, 48 k-points, spin-polarised): 3.2 min (bands at 3 k-points) and 4.0 min (bands at 2 k-points) on 16 vCPUs (AMD EPYC).", "PBEsol+U single point, 3 runs (10 atoms, 16 k-points, spin-polarised): 6 to 32 s each on 4 vCPUs (AMD EPYC), summing to 47 s.", "PBEsol+U search for the lowest filling of the orbitals (10 atoms, 16 k-points, spin-polarised, light settings): 80 s on 4 vCPUs (AMD EPYC).", "r²SCAN single point with independent-particle optics, 2 runs (10 atoms, 6×6×6 k-mesh, spin-polarised): 33 s (1 k-point for the optics, 50 empty bands) and 5.2 min (70 empty bands, k·p interpolation between the k-points) on 16 vCPUs (AMD EPYC).", "Together these used 3.6 vCPU-hours."]}}